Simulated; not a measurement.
{"formula": "SrCN2", "space_group": "R-3m", "property": "point defect", "of": {"defect": "Ba on Sr's site"}, "method": {"name": "r²SCAN supercell at one k-point, searched from several starting structures in PBEsol, corrected for its size, and set against HSE06's band edges", "program": "VASP 6.6.1, with our DFT code for the band edges and the permittivity, and pydefect 0.10.1 for the correction", "known_error": "This sort of defect wasn't checked systematically, but donors' levels deeper than 0.1 eV were 0.4 eV from measured ones on average, and anion vacancies' 0.6 eV; formation energies were 0.5 eV off for Schottky and Frenkel pairs, nearly all in halides, and a like calculation of neutral oxygen vacancies was 0.8 eV off."}, "notes": ["Charges from +2 to −2 were calculated, in a supercell of 48 atoms whose images lie 9.7 Å apart. There, at one mean-value k-point, away from Γ, VASP relaxed twelve defect structures with PBEsol, and then, with r²SCAN, the best at each charge that the defect held. A relaxation stops, often at its first step in the second functional, once it is predicted to gain under 4 meV more in the first or 8 meV in the second, and that gain is counted. One that runs out of steps may have up to 50 meV left. The size correction (after Kumagai and Oba) uses a static permittivity of 6.2 to 9.5 by axis.", "N₂ is taken as no richer than at 1000 K and 1 bar, and all else is at 0 K.", "An electron that might trap itself beside it wasn't sought. Only the nearest neighbours are listed, so longer bonds may be left out. HSE06 often makes so wide a gap too narrow, by a few tenths of an eV or, in the widest, by over 2 eV, so levels may lie further from one edge or both than is given, and one just inside the true gap may be missed. The edges' error also passes into the formation energies of charged states, and of those with a shallow or localised carrier.", "The remaining notes are on the crystal's structure and ground state.", "The gap in r²SCAN is typically 20 to 30% too narrow, by our tests."], "caution": "Some of these results are doubtful; see the notes after them.", "structure": {"cell": {"a": 3.973, "c": 15.095}, "sites": [["Sr", "3a", 0, 0, 0], ["C", "3b", 0, 0, 0.5], ["N", "6c", 0, 0, 0.4185]], "relaxed_in": "r²SCAN", "starting_structure": "a measured one from the Crystallography Open Database"}, "values": {"host_band_gap_eV": 4.38, "stable_charges": [0], "transition_levels": [], "formation_energy_with_fermi_level_at_valence_band_top_eV": {"0": 0.29}, "formation_energy_with_fermi_level_in_mid_gap_eV": 0.29, "growth_for_these_energies": {"favours_the_defect": "most", "chemical_potentials_from_elements_at_0_K_eV": {"Ba": -0.39, "Sr": -0.55}, "in_equilibrium_with": ["solid BaCN₂ from our own calculations"]}}, "ground_state": {"method": "r²SCAN", "program": "our DFT code", "energy_above_hull_meV_per_atom": 0, "magnetic_order": "none"}, "notes_on_the_results": {"notes": ["Aligned by the mean electrostatic potential, HSE06's valence-band top lies 0.50 eV below r²SCAN's, and its conduction-band bottom 0.33 eV above r²SCAN's, whose gap is 3.55 eV with the supercell's settings. Unless it is said below, a deep level stays put while those edges move, so its depth changes by that edge's shift.", "At a charge of 0, it has 6 N at 2.78 Å, where Sr had 6 N at 2.63 Å. At a charge of +1 the defect has the localised hole. 42% of its orbital is on one N, with 42% on another N nearby. The first N's bond to C, of 1.23 Å, hardly changes, its 2 bonds to Sr, of 2.61 Å, lengthen by 0.12 Å, and its bond to Ba, of 2.79 Å, lengthens by 0.15 Å.", "The following capture's numbers are only for information, and aren't settled, since the energy of one of its two charges isn't. At a charge of +1 the defect can capture an electron from the conduction-band bottom, which frees 4.06 eV. The atoms then move, by 4.5 amu^½ Å in mass-weighted distance, and give 0.78 eV to phonons, so the emission peaks at 3.28 eV. Of that relaxation, 0.38 eV is the correction for the cell's size, mostly for the ions' polarisation beyond it. The motion and its forces are only those within the cell. By the forces that set off that motion, the phonons' mean energy is 45 meV, and so the Huang–Rhys factor is 17. That makes the band 0.44 eV wide at half its height in the cold, and 0.53 eV at 300 K. The two states' parabolas cross 3.5 eV up, which is the classical barrier to capture without light. Any error in HSE06's gap passes into these energies.", "A hole traps itself beside it by 0.33 eV, and in the perfect crystal by 0.33 eV, so the defect hardly binds it, and the energy and levels at a charge of +1 aren't counted.", "These numbers aren't settled, and are only for information. With the Fermi level at the valence-band top, the formation energy came out at −0.03 eV at a charge of +1. A localised carrier's energy is from an orbital of the distorted cell without it, and moves with its band edge from r²SCAN to HSE06. Counted from the valence-band top, the runs put the level (+1/0) at 0.33 eV.", "Another form of this crystal is 1 meV per atom lower, so this one may be unstable to a distortion that this supercell can't hold."]}, "run_times": {"this_property": ["Our DFT code, r²SCAN single point (4 atoms, 196 k-points): 4 s on 4 vCPUs (AMD EPYC).", "Our DFT code, HSE06 single point with band energies (4 atoms, 108 k-points, bands at 2 k-points): 7 s on 16 vCPUs (AMD EPYC).", "Our DFT code, r²SCAN single point with band energies (4 atoms, 320 k-points, bands at 4 k-points): 6 s on 4 vCPUs (AMD EPYC).", "Our DFT code, r²SCAN DFPT Γ-point phonons, permittivity and Born charges with their ground state (4 atoms, 196 k-points, further k-points of its own for the field's response): 16 s on 4 vCPUs (AMD EPYC).", "pydefect, finite-size charge corrections, 13 runs: 2 to 5 s each on 4 vCPUs (AMD EPYC), summing to 44 s.", "Its runs, timed or not, include those on the perfect crystal, and any on an element, but not those behind its hull of competing phases."]}}